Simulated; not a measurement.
{"formula": "Tl2PuSbSe4", "space_group": "P2/m", "property": "relaxed structure and formation energy", "method": {"name": "r²SCAN+rVV10", "program": "dft", "known_error": "On compounds of Pa to Cm in our tests, with or without rVV10, it missed over 50 measured formation enthalpies by 0.07 to 0.08 eV per atom and 147 volumes by 2.2% on average."}, "notes": ["A learned potential took the relaxation's first steps, and DFT finished it. No distortion of lower symmetry was looked for, except any that an order of spins or orbitals brings, so the crystal may be unstable against one.", "The values with spin–orbit coupling rest on a further run, with no atom moved and the spins started along c. All the others leave it out. With Pa to Cm we haven't tested the coupling's effect on the formation energy against measurement, and it can differ much between functionals and between programs.", "The hull is built from a list of measured and predicted phases of these elements, in the same method. Most of those were relaxed by a learned potential and then loosely by DFT, which in a few left the potential's cell as it was.", "In our tests the cohesive energies of Th to Cm missed by up to 1 eV per atom.", "Without spin–orbit coupling, which lowers free atoms of Tl, Pb, Bi and Po, the cohesive energy is too high.", "The density takes Pu's mass number as 244.", "A label such as Tl1 counts that element's sites, in the structure's order.", "Our list of phases has no other structure of this formula, so none was compared.", "A partly filled 5f shell has several states in r²SCAN, and a calculation can end in one that is up to 0.1 eV per atom above the lowest, with another gap and another ranking of the magnetic orders.", "The moments on plutonium are the spins alone, without the orbital moment, which opposes the spin and is usually as large or larger. The real moments on plutonium, and their order, may be quite different, or they may vanish. With five 5f electrons plutonium's real moment is about 1 μB at most, and with six it is zero, so a larger spin here doesn't mean a larger real moment.", "Plutonium has no stable isotope, so this crystal is radioactive.", "Its two gaps alone don't show whether spin–orbit coupling has inverted the bands.", "With spin–orbit coupling a gap in r²SCAN+rVV10 is usually too narrow, unless the bands are inverted, so it needn't be nearer the real one than the gap without.", "r²SCAN+rVV10 can choose the wrong magnetic order, or give one to a crystal that really has none."], "values": {"formation_energy_eV_per_atom": -0.886, "energy_above_hull_meV_per_atom": 6, "cohesive_energy_eV_per_atom": 3.64, "band_gap_eV": 0.63, "gap_is_direct": false, "least_direct_gap_eV": 0.73, "density_g_per_cm3": 7.77, "volume_Å3_per_atom": 29.13, "magnetic_order": "antiferromagnetic", "kind_of_order_is_decided_in_this_method": true, "net_moment_μB_per_formula_unit": 0.0, "formation_energy_with_spin_orbit_eV_per_atom": -0.838, "band_gap_with_spin_orbit_eV": 0.15, "dimensions_of_bonding": 3, "is_polar": false, "nearest_neighbours_Å": {"Sb–Se": 2.89, "Pu–Se": 2.91, "Tl–Se": 3.26}, "neighbours": {"Tl1": "6 Se (4 at 3.28 and 2 at 3.29 Å) [TlSe₆ octahedron, angles 80 to 100°]", "Tl2": "6 Se (2 at 3.26 and 4 at 3.27 Å) [TlSe₆ octahedron, angles 80 to 100°]", "Pu": "6 Se (4 at 2.91 and 2 at 2.92 Å) [PuSe₆ octahedron, angles 86 to 94°]", "Sb": "6 Se (2 at 2.89 and 4 at 2.90 Å) [SbSe₆ octahedron, angles 87 to 93°]", "Se1": "1 Sb at 2.89 Å, 2 Pu at 2.91 Å and 3 Tl (2 at 3.27 and 1 at 3.29 Å)", "Se2": "2 Sb at 2.90 Å, 1 Pu at 2.92 Å and 3 Tl (1 at 3.26 and 2 at 3.28 Å)"}, "lowest_mixture_of_other_formulas": [{"formula": "TlSbSe2", "space_group": "P2_1/m", "share_of_atoms": 0.5, "formation_energy_eV_per_atom": -0.389, "structure_is_from": "the Materials Project"}, {"formula": "TlPuSe2", "space_group": "R-3m", "share_of_atoms": 0.5, "formation_energy_eV_per_atom": -1.394, "structure_is_from": "Alexandria"}], "energy_above_that_mixture_meV_per_atom": 6}, "structure": {"cell": {"a": 7.316, "b": 4.225, "c": 7.923, "beta": 107.89}, "sites": [["Tl", "1a", 0, 0, 0], ["Tl", "1e", 0.5, 0.5, 0], ["Pu", "1f", 0, 0.5, 0.5], ["Sb", "1g", 0.5, 0, 0.5], ["Se", "2m", 0.2386, 0, 0.7097], ["Se", "2n", 0.2654, 0.5, 0.2901]], "relaxed_in": "r²SCAN+rVV10", "before_relaxation": {"source": "a calculated one from the Alexandria database", "space_group": "P2/m", "cell": {"a": 7.4, "b": 4.236, "c": 8.012, "beta": 107.71}, "sites": [["Tl", "1a", 0, 0, 0], ["Tl", "1e", 0.5, 0.5, 0], ["Pu", "1f", 0, 0.5, 0.5], ["Sb", "1g", 0.5, 0, 0.5], ["Se", "2m", 0.2339, 0, 0.7045], ["Se", "2n", 0.2651, 0.5, 0.2923]]}}, "notes_on_the_results": {"notes": ["Through its 6 Se, Tl1 shares edges with 6 Tl, 4 Pu and 2 Sb, and corners with 6 Sb. Through its 6 Se, Tl2 shares edges with 6 Tl, 2 Pu and 4 Sb, and corners with 6 Pu. Through its 6 Se, Pu shares edges with 6 Tl, 2 Pu and 4 Sb, and corners with 6 Tl. Through its 6 Se, Sb shares edges with 6 Tl, 4 Pu and 2 Sb, and corners with 6 Tl.", "The formation energy is relative to hcp Tl, distorted δ-Pu (not its usual form, antiferromagnetic in r²SCAN+rVV10, unlike the real metal), rhombohedral Sb and trigonal Se.", "Its gap is called direct or indirect in the zone of the magnetic cell, which is twice as large as the crystal's primitive cell and folds its bands. r²SCAN puts the filled 5f levels of plutonium too high and the empty ones too low, so the real gap may be much wider than r²SCAN's."]}, "run_times": {"relaxation_and_ground_state": ["The learned potential PET-OMat, first guess at the structure, which DFT may not use (8 atoms): 8 s on 4 vCPUs (Intel Xeon).", "r²SCAN+rVV10 single point, 6 runs (8 atoms, spin-polarised): from 51 s (54 k-points, light settings) to 85 s (60 k-points, light settings) on 4 vCPUs, summing to 6.7 min.", "r²SCAN+rVV10 single point, 8 runs (spin-polarised): from 17 s (16 atoms, 30 k-points, light settings) to 41 s (8 atoms, 256 k-points) on 16 vCPUs, summing to 4.0 min.", "r²SCAN+rVV10 relaxation, 4 runs (spin-polarised): from 2.3 min (8 atoms, 168 k-points, 5 steps) to 3.6 min (16 atoms, 100 k-points, 4 steps) on 16 vCPUs (Intel Xeon), summing to 11 min.", "r²SCAN+rVV10 single point with band energies, 4 runs (16 atoms, spin-polarised): from 67 s (30 k-points, bands at 10 k-points) to 2.9 min (100 k-points, bands at 101 k-points) on 16 vCPUs (Intel Xeon), summing to 9.1 min.", "r²SCAN+rVV10+SOC single point with band energies, 2 runs (16 atoms, 30 k-points): 6.5 min (bands at 10 k-points) and 40 min (with a search for the band edges over many further k-points) on 16 vCPUs (Intel Xeon).", "Together these used 19 vCPU-hours."]}}